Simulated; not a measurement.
{"formula": "Zr5InGa2", "space_group": "I4/mcm", "property": "plasma frequency and Fermi velocity", "method": {"name": "r²SCAN", "program": "The DFT code and BoltzTraP2 26.3.1", "known_error": "In our tests on 28 metals, its plasma frequencies missed the measured ones by 13% in the median and were mostly too high, most of all in the magnets Fe and FeSn, at 1.7 and 2.6 times the measured."}, "notes": ["BoltzTraP2 interpolated the bands from 399 irreducible k-points. The sums over the Fermi surface are at 300 K, without spin–orbit coupling. The plasma frequency is Drude's, unscreened. All electrons are taken to have one mean free path λ, which isn't calculated. Correlations that make electrons heavier are left out.", "These are the figures of the magnetic order that is given, and can change much with that order.", "The remaining notes are on the crystal's structure and ground state.", "r²SCAN can give a metal moments that are too large, or that the real one lacks, and can choose the wrong order."], "values": {"plasma_frequency_eV": 2.32, "rms_fermi_velocity_1e5_m_per_s": 2.61, "resistivity_times_mean_free_path_1e-16_ohm_m2": 26.3, "lowest_plasma_frequency_eV": 2.2, "highest_plasma_frequency_eV": 2.38, "resistivity_times_mean_free_path_along_best_axis_1e-16_ohm_m2": 25.5, "resistivity_times_mean_free_path_along_worst_axis_1e-16_ohm_m2": 28.2, "spin_polarisation_of_current_percent": 45}, "structure": {"cell": {"a": 7.327, "c": 12.704}, "sites": [["Zr", "4c", 0, 0, 0], ["Zr", "16l", 0.1649, 0.6649, 0.1474], ["In", "4a", 0, 0, 0.25], ["Ga", "8h", 0.369, 0.869, 0]], "relaxed_in": "r²SCAN", "starting_structure": "a calculated one from the Alexandria database"}, "ground_state": {"method": "r²SCAN", "program": "dft", "energy_above_hull_meV_per_atom": 26, "magnetic_order": "ferromagnetic"}, "notes_on_the_results": {"notes": ["The plasma frequency is 2.38 eV in the ab plane and 2.20 along c, with a root mean square of 2.32.", "The resistivity times λ is 25.5 × 10⁻¹⁶ Ω m² in the ab plane and 28.2 along c, with a harmonic mean of 26.3.", "The mean plasma frequency is 1.98 eV for the majority spin and 1.21 eV for the minority spin, which add in squares. In these sums the two spins have 0.33 and 0.31 states per eV and atom, with root-mean-square velocities of 3.11 and 1.96 × 10⁵ m/s. With one relaxation time, the current's spin polarisation is 45%, in favour of the majority spin."]}, "run_times": {"this_property": ["r²SCAN single point with band energies, 7 runs (16 atoms, 245 k-points, spin-polarised): from 24 s (bands at 66 k-points) to 1.9 min (bands at 320 k-points) on 16 vCPUs, summing to 7.8 min.", "BoltzTraP2, band interpolation and Boltzmann transport, 4 runs (16 atoms): from 5 s (21 bands, 30 irreducible k-points) to 8 s (22 bands, 399 irreducible k-points) on 4 vCPUs (Intel Xeon), summing to 26 s.", "Together these used 2.1 vCPU-hours."]}}